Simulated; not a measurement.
{"formula": "KAgNi2F6", "space_group": "P4/mmm", "property": "relaxed structure and formation energy", "method": {"name": "r²SCAN+U (U = 2.4 eV on Ni)", "program": "dft", "known_error": "On oxides and halides with a U in our tests, it missed measured formation enthalpies by 0.03 eV per atom and volumes by 1% on average. Its competing phases and elements may have used any of our builds. Put on one zero, their energies agreed within 0.13 meV per atom in nine of ten, but about one magnetic run in fifty ended in another state."}, "notes": ["A learned potential took the relaxation's first steps, and DFT finished it. No distortion of lower symmetry was looked for, except any that an order of spins or orbitals brings, so the crystal may be unstable against one.", "The hull is built from a list of measured and predicted phases of these elements, in the same method. Most of those were relaxed by a learned potential and then loosely by DFT, which in a few left the potential's cell as it was.", "The energies of the metals with a U, and of O₂, F₂ and Cl₂, each have a shift that is fitted to measured formation enthalpies.", "In our tests on fluorides of Cr and Co, the method favoured the metal's higher valence by about 0.2 eV per metal atom, which bears on the energy above the hull.", "A label such as F1 counts that element's sites, in the structure's order.", "The formation energy is relative to bcc K, fcc Ag, Ni's fitted energy and F₂'s fitted energy.", "Our list of phases has no other structure of this formula, so none was compared.", "Its gap is called direct or indirect in the zone of the magnetic cell, which is twice as large as the crystal's primitive cell and folds its bands.", "In our tests on five chlorides and bromides, the gap in r²SCAN with a U was up to 1.5 eV too narrow. We have tested no fluoride, whose gap may be several eV too narrow.", "r²SCAN+U can choose the wrong magnetic order, or give one to a crystal that really has none."], "values": {"formation_energy_eV_per_atom": -2.257, "energy_above_hull_meV_per_atom": 14, "band_gap_eV": 3.5, "gap_is_direct": false, "least_direct_gap_eV": 3.66, "density_g_per_cm3": 4.99, "volume_Å3_per_atom": 12.58, "magnetic_order": "antiferromagnetic", "kind_of_order_is_decided_in_this_method": true, "net_moment_μB_per_formula_unit": 0.0, "dimensions_of_bonding": 3, "is_polar": false, "nearest_neighbours_Å": {"Ni–F": 1.97, "Ag–F": 2.78, "K–F": 2.81}, "neighbours": {"K": "12 F (4 at 2.81 and 8 at 2.84 Å) [KF₁₂ cuboctahedron]", "Ag": "12 F (8 at 2.78 and 4 at 2.81 Å) [AgF₁₂ cuboctahedron]", "Ni": "6 F (1 at 1.97, 4 at 1.99 and 1 at 2.01 Å) [NiF₆ octahedron]", "F1": "2 Ni at 2.01 Å (180° apart) and 4 K at 2.81 Å", "F2": "2 Ni at 1.97 Å (180° apart) and 4 Ag at 2.81 Å", "F3": "2 Ni at 1.99 Å (179° apart), 2 Ag at 2.78 Å and 2 K at 2.84 Å"}, "shortest_distances_of_other_pairs_Å": {"Ag–Ni": 3.43, "K–Ni": 3.46, "Ni–Ni": 3.94, "K–Ag": 3.98, "K–K": 3.98, "Ag–Ag": 3.98}, "lowest_mixture_of_other_formulas": [{"formula": "AgNiF3", "space_group": "I4/mcm", "share_of_atoms": 0.5, "formation_energy_eV_per_atom": -1.866, "structure_is_from": "our own calculations"}, {"formula": "KNiF3", "space_group": "Pm-3m", "share_of_atoms": 0.5, "formation_energy_eV_per_atom": -2.675, "structure_is_from": "the Materials Project"}], "energy_above_that_mixture_meV_per_atom": 14}, "structure": {"cell": {"a": 3.978, "c": 7.951}, "sites": [["K", "1a", 0, 0, 0], ["Ag", "1b", 0, 0, 0.5], ["Ni", "2h", 0.5, 0.5, 0.2525], ["F", "1c", 0.5, 0.5, 0], ["F", "1d", 0.5, 0.5, 0.5], ["F", "4i", 0, 0.5, 0.2549]], "relaxed_in": "r²SCAN+U (U = 2.4 eV on Ni)", "before_relaxation": {"source": "a calculated one, made by putting other elements into a structure from the Materials Project or the Crystallography Open Database and relaxing it with the learned potential PET-OMat", "space_group": "P4/mmm", "cell": {"a": 4.041, "c": 8.066}, "sites": [["K", "1a", 0, 0, 0], ["Ag", "1b", 0, 0, 0.5], ["Ni", "2h", 0.5, 0.5, 0.2526], ["F", "1c", 0.5, 0.5, 0], ["F", "1d", 0.5, 0.5, 0.5], ["F", "4i", 0, 0.5, 0.2539]]}}, "notes_on_the_results": {"notes": ["Through its 12 F, Ag shares faces with 4 Ag and 8 Ni, and corners with 4 Ag. Through its 6 F, Ni shares faces with 4 Ag, and corners with 6 Ni (Ni–F–Ni 179 to 180°). That count leaves out K.", "Occupations of the d shells' natural orbitals, out of 1 for each spin, with U = 2.4 eV on Ni: Ni, majority 1.00 × 3, 0.99 × 2 and minority 1.00 × 3, 0.11 × 2."]}, "run_times": {"relaxation_and_ground_state": ["r²SCAN+U single point, 12 runs (spin-polarised): from 8 s to 16 s (both of those: 20 atoms, 32 k-points, light settings) on 4 vCPUs, summing to 2.2 min.", "r²SCAN+U relaxation, 3 runs (spin-polarised): from 11 s (10 atoms, 64 k-points, 5 steps) to 48 s (20 atoms, 150 k-points, 5 steps) on 4 vCPUs, summing to 91 s.", "r²SCAN+U single point, 2 runs (10 atoms, 64 k-points, light settings): 5 s and 8 s (spin-polarised) on 4 vCPUs (AMD EPYC).", "r²SCAN+U single point with band energies, 2 runs (20 atoms, 150 k-points, spin-polarised): 47 s (bands at 49 k-points) and 1.9 min (bands at 8 k-points) on 4 vCPUs.", "Together these used 26 vCPU-minutes."]}}